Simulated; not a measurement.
{"formula": "Ba2TiSi2O8", "space_group": "P4bm", "property": "Seebeck coefficient against doping and temperature", "of": {"carriers": "electrons"}, "method": {"name": "Boltzmann equation at a constant relaxation time, on r²SCAN's bands with spin–orbit coupling", "program": "The DFT code and BoltzTraP2 26.3.1", "known_error": "In our only tests with gaps over 1 eV in r²SCAN, on three oxides and TiCoSb, whose gaps reach 2.2 eV, it fell short of all 14 measured coefficients, typically by a third. Our checks add no k-points between the lines that a note describes, so a value can occasionally be off by several times what they show, above all where many bands cross near an edge, as in a supercell."}, "notes": ["Each mass is that of one parabolic band with as many electrons and the same conductivity or Seebeck coefficient.", "While one sign of carrier conducts, the coefficient depends on how the relaxation time changes with energy, and not on its length. The second set of values has scattering in proportion to the density of states, which in doped crystals missed measurements by more, nearly always falling short, and sometimes had the wrong sign.", "The highest power factor is sought among the dopings of 10¹⁷ to 10²¹ per cm³ that give the coefficient the carriers' own sign, and leave the Fermi level within 0.5 eV of the gap.", "Doping only moves the Fermi level in the static crystal's bands, which is crude at 10²¹ per cm³. Phonon drag and polarons are left out, and whether the crystal can be so doped or so heated isn't calculated.", "The remaining notes are on the crystal's structure and ground state.", "In a wide-gap oxide of Ti, V, Nb, Ta, Mo or W, the gap in r²SCAN is typically 0 to 15% below the measured edge of absorption, by our tests."], "caution": "Some of these results are doubtful; see the notes after them.", "structure": {"cell": {"a": 8.552, "c": 5.214}, "sites": [["Ba", "4c", 0.1731, 0.6731, 0], ["Ti", "2a", 0, 0, 0.4596], ["Si", "4c", 0.3719, 0.8719, 0.4831], ["O", "2a", 0, 0, 0.7833], ["O", "2b", 0.5, 0, 0.3673], ["O", "4c", 0.3736, 0.8736, 0.7884], ["O", "8d", 0.0772, 0.2073, 0.3518]], "relaxed_in": "r²SCAN", "starting_structure": "a measured one from the Crystallography Open Database"}, "values": {"net_doping_per_cm3": [1e+18, 1e+19, 1e+20, 1e+21], "seebeck_coefficient_microvolt_per_K": {"300 K": [-694, -496, -297, -102], "600 K": [-741, -543, -344, -142], "900 K": [-761, -562, -364, -159]}, "seebeck_coefficient_with_scattering_by_density_of_states_microvolt_per_K": {"300 K": [-673, -474, -276, -75], "600 K": [-719, -520, -321, -117], "900 K": [-742, -544, -345, -140]}, "seebeck_coefficient_by_axis_microvolt_per_K": {"a": {"300 K": [-694, -495, -297, -101], "600 K": [-740, -542, -343, -140], "900 K": [-759, -561, -362, -158]}, "c": {"300 K": [null, null, null, null], "600 K": [null, null, null, null], "900 K": [null, null, null, null]}}, "conductivity_over_relaxation_time_1e18_per_ohm_m_s": {"300 K": [0.0064, 0.064, 0.63, 5.2], "600 K": [0.0039, 0.039, 0.38, 3.2], "900 K": [0.0026, 0.026, 0.25, 2.1]}, "conductivity_over_relaxation_time_by_axis_1e18_per_ohm_m_s": {"a": {"300 K": [0.0095, 0.095, 0.93, 7.7], "600 K": [0.0058, 0.058, 0.57, 4.7], "900 K": [0.0038, 0.038, 0.37, 3.1]}, "c": {"300 K": [null, null, null, null], "600 K": [null, null, null, null], "900 K": [null, null, null, null]}}, "fermi_level_above_the_conduction_band_bottom_eV": {"300 K": [-0.16, -0.1, -0.04, 0.04], "600 K": [-0.37, -0.25, -0.13, 0.0], "900 K": [-0.6, -0.42, -0.24, -0.05]}, "conductivity_mass_in_electron_masses": {"300 K": [4.4, 4.4, 4.5, 5.4], "600 K": [7.2, 7.2, 7.3, 8.8], "900 K": [11, 11, 11, 13]}, "seebeck_mass_in_electron_masses": {"300 K": [4.7, 4.7, 4.6, 3.7], "600 K": [3.4, 3.4, 3.4, 2.8], "900 K": [2.6, 2.6, 2.6, 2.2]}, "highest_power_factor_over_relaxation_time_1e10_W_per_m_K2_s": {"300 K": 7.6, "600 K": 7.4, "900 K": 5.9}, "doping_at_that_power_factor_per_cm3": {"300 K": 4e+20, "600 K": 5e+20, "900 K": 6e+20}, "seebeck_coefficient_at_that_power_factor_microvolt_per_K": {"300 K": -182, "600 K": -197, "900 K": -202}, "gap_of_these_bands_eV": 4.39}, "ground_state": {"method": "r²SCAN", "program": "dft", "energy_above_hull_meV_per_atom": 0, "magnetic_order": "none"}, "notes_on_the_results": {"notes": ["The bands have a gap of 4.39 eV, against a gap of 4.39 eV without spin–orbit coupling.", "Within 0.3 eV of their bottom, the conduction bands have minima at Γ (one valley) and at X (2 valleys, 0.13 eV higher). Valleys with a barrier of under 15 meV between them count as one. Where two bands cross, the interpolation can make the crossing look like a valley.", "The sums count the calculated bands' states within 1.2 eV of the band edges, with BoltzTraP2's limit on the Fermi function's argument (fd._FD_XMAX) set to 60. For the second set, our script finds the mean squared velocity at each energy in bins of 0.005 meV, on up to eight randomly shifted k-meshes.", "BoltzTraP2 interpolated the bands from 273 k-points that symmetry leaves distinct, and misses further points near the edges by about 1 meV. The crystal's lattice planes lie up to 8.6 Å apart, so each k-point near a band edge was put on a line of 12 across the zone, at right angles to those planes. As a check, the sums were repeated with lines of half as many, with other random shifts. That changes the given tables of Seebeck coefficients and conductivities by 3% or less, with a coefficient's size taken as at least 86 μV/K and at most 500. Any that it changes by over 5%, or doesn't give, is null, as is an axis's coefficient wherever its conductivity is. So is any mass or power factor that rests on one, or itself changes by over 10%, or whose best doping isn't settled.", "The values without an axis are for grains of all orientations side by side. It can conduct under 5% as well along c as it does at best, so the coefficient there is of little use."]}, "run_times": {"this_property": ["r²SCAN+SOC single point with band energies, 4 runs (26 atoms, 24 k-points): from 38 s (bands at 18 k-points) to 3.5 min (bands at 184 k-points) on 16 vCPUs, summing to 6.9 min.", "BoltzTraP2, band interpolation and Boltzmann transport, 2 runs (26 atoms, 50 bands): 40 s (150 irreducible k-points) and 51 s (273 irreducible k-points) on 4 vCPUs (AMD EPYC).", "BoltzTraP2, band interpolation and search for valleys (26 atoms, 50 bands, 95 irreducible k-points): 3 s on 4 vCPUs (AMD EPYC).", "Together these used 1.9 vCPU-hours."]}}